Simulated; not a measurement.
{"molecule": "SnMe(NH2)", "what": "The cross section and rate for the ionisation of amido(methyl)tin by electrons, with its polarisability, in the gas", "formula": "CH5NSn", "ligands": {"Me": "methyl", "NH2": "amido"}, "about": "Each species is calculated as one molecule in vacuum, in its lowest form found. Molecules are chosen to fill series, and some have never been made.", "series": ["The ions of MMe(NH2), in the gas", "The ions of Sn(NH2)X, in the gas", "The ions of SnMeX, in the gas", "The ions of SnMeₙ(NH2), in the gas", "The ions of SnMe₂₋ₙ(NH2)ₙ, in the gas", "The ions of SnMe(NH2)ₙ, in the gas"], "method": {"structure": "The lowest form found of the neutral, a singlet, from starts that the learned potential OrbMol-v2 proposed. It was relaxed in ωB97X-D3(BJ), in PySCF.", "cross_section": "The binary-encounter-Bethe (BEB) model of Kim and Rudd (Phys. Rev. A 50, 3954), a formula with no fitted constant, on the binding and kinetic energies of Hartree–Fock orbitals from PySCF 2.15.1. Those are in def2-TZVP. The level with the largest share (94%) of the orbital that ωB97X-D3(BJ)'s ion lacks is moved to ωB97M-V's vertical ionisation energy, as is any that lies above that, and the others keep Hartree–Fock's energies, which are often too deep. The rates depend strongly on those levels, so they're rougher than the peak. It's the total over all the ions that a collision gives, but leaves out excitation followed by autoionisation. Orbitals of like energies are listed together. Atoms beyond Ne have that basis uncontracted, and SBKJC core potentials, after Huo and Kim (Chem. Phys. Lett. 319, 576). Ionisation from those cores is left out.", "on_G₀W₀'s_levels": "The same sum, on ωB97X-D3(BJ)'s orbitals in that basis, with their binding energies from PySCF's G₀W₀ (density-fitted, by analytic continuation), and with no level moved. Each estimates a band of the photoelectron spectrum, without spin–orbit coupling, though beyond about 20 eV a real band often breaks up into satellites. Levels that DFT puts deeper than 40 eV only keep DFT's energies, and are marked so. A level's make-up is Löwdin's, in the free atoms' orbitals.", "dipole_and_polarisability": "ωB97M-V without its VV10 term, in PySCF, with all electrons in x2c-TZVPPall and diffuse functions. The polarisability is the electronic part alone, from the dipole in small static fields."}, "checks_against_measurements": ["On 13 measured peak cross sections of main-group molecules (etchants, CO2 and halides of Si, Ga, Ge and Sn), BEB on Hartree–Fock's levels is off by a mean of 1.54 Å² (20.6%), and it misses the limits that were set beforehand (20% in values, 50% in their differences, and 85% of those with the right sign). Its mean signed error is -9.8%, and its largest is 3.71 Å². Its differences between related molecules are 38% off, and 10 of the 11 that are clearly not zero have the right sign. On those 13, BEB on G₀W₀'s levels is off by 22.7%, and misses the limits too. On 7 more (alcohols, oxides of nitrogen and C2H2), which are too few to judge, the two are off by 12.5% and 20.6%, or 16.1% and 19.5% with a rough value for SiMe4.", "The rates, and the cross sections away from the peak, aren't checked.", "On 240 measured photoelectron bands up to 20 eV, of 50 small closed-shell molecules with no metal (matched in order), G₀W₀ is off by a mean of 0.24 eV (1.6%) and at most 1.0 eV, which passes the limit of 3% that was set beforehand. On 58 measured first bands of closed shells, many with heavy atoms, G₀W₀ is off by a mean of 0.15 eV (1.3%) and at most 0.5 eV, which passes the limit of 3% that was set beforehand. Radicals' aren't checked.", "On 16 measured polarisabilities (of hydrides, halides, three metallocenes and OsO4), ωB97M-V is off by a mean of 0.31 Å³ (3.6%), which passes the limit of 6% that was set beforehand, as do its trends. It had no case like this one, so this counts as unchecked."], "vertical_ionisation_energy_eV": {"ωB97M-V": 8.31, "PBE0-D3(BJ)": 8.2, "r²SCAN-D4": 8.15, "B2GP-PLYP-D3(BJ)": 8.29, "CCSD(T)": 8.36}, "Hartree–Fock_orbitals_[binding_eV,kinetic_eV,electrons]": [[8.3, 16.6, 2, "moved to the ionisation energy"], [10.5, 36.7, 2], [11.9, 28.0, 2], [14.6, 25.0, 4], [16.6, 24.1, 2], [17.2, 34.7, 2], [24.9, 31.9, 2], [29.8, 48.5, 2], [304.6, 435.9, 2], [422.4, 601.9, 2]], "BEB_cross_section_Å²": {"10 eV": 0.512, "12 eV": 1.26, "15 eV": 2.57, "20 eV": 4.89, "30 eV": 7.82, "50 eV": 9.84, "70 eV": 10.0, "100 eV": 9.43, "200 eV": 7.16, "500 eV": 4.06, "1000 eV": 2.43}, "its_peak": {"eV": 64, "Å²": 10.0}, "BEB_rate_coefficient_for_Maxwellian_electrons_m³_per_s": {"kT = 2 eV": {"value": 6.4e-16, "with_the_methods'_highest_and_lowest_ionisation_energies": [6.2e-16, 7e-16]}, "kT = 3 eV": {"value": 3.8e-15, "with_the_methods'_highest_and_lowest_ionisation_energies": [3.8e-15, 4.1e-15]}, "kT = 5 eV": {"value": 2e-14, "with_the_methods'_highest_and_lowest_ionisation_energies": [1.9e-14, 2e-14]}, "kT = 10 eV": {"value": 8.4e-14, "with_the_methods'_highest_and_lowest_ionisation_energies": [8.3e-14, 8.6e-14]}}, "on_G₀W₀'s_levels": {"G₀W₀_levels_[binding_eV,kinetic_eV,electrons,make-up]": [[8.4, 18.5, 2, "39% Sn 5p, 26% Sn 5s"], [9.6, 37.1, 2, "89% N 2p"], [11.2, 30.2, 2, "32% C 2p, 30% N 2p"], [13.8, 25.4, 4, "57% C 2p, 37% H 1s"], [15.4, 22.5, 2, "42% N 2p, 37% Sn 5s"], [16.1, 35.4, 2, "64% N 2p, 32% H 1s"], [21.8, 32.5, 2, "51% C 2s, 39% H 1s"], [25.8, 49.2, 2, "62% N 2s, 28% H 1s"], [278.7, 435.5, 2, "99% C 1s", "DFT's"], [391.3, 601.4, 2, "100% N 1s", "DFT's"]], "BEB_cross_section_Å²": {"10 eV": 0.511, "12 eV": 1.39, "15 eV": 2.87, "20 eV": 5.45, "30 eV": 8.65, "50 eV": 10.8, "70 eV": 10.9, "100 eV": 10.2, "200 eV": 7.73, "500 eV": 4.37, "1000 eV": 2.61}, "its_peak": {"eV": 62, "Å²": 10.9}, "BEB_rate_coefficient_for_Maxwellian_electrons_m³_per_s": {"kT = 2 eV": 6.8e-16, "kT = 3 eV": 4.2e-15, "kT = 5 eV": 2.2e-14, "kT = 10 eV": 9.3e-14}, "agreement": "Its first level, at 8.38 eV, is 1% above ωB97M-V's vertical ionisation energy. Its peak is 9% above that on Hartree–Fock's levels, and its rate at kT = 3 eV is 9% above theirs."}, "in_ωB97M-V": {"dipole_moment_D": 0.46, "mean_polarisability_Å³": 10.4}, "atoms_in_ωB97X-D3(BJ)_Å": "Sn 0.000 0.000 0.000; C -0.374 1.184 -1.791; H -0.887 0.571 -2.538; H -1.023 2.030 -1.548; H 0.548 1.568 -2.232; N -1.958 -0.344 0.294; H -2.324 -0.887 1.060; H -2.697 0.000 -0.300", "run_times": ["ωB97X-D3(BJ) relaxations of a neutral species, with its vibrations, and its single points in four functionals and with spin–orbit coupling, and its ions at that structure, its Hartree–Fock orbitals and its dipole in small fields, in PySCF (8 atoms): 492 s on 4 vCPUs (AMD EPYC).", "ωB97X-D3(BJ) single points of a neutral and its cation, with the neutral's Hartree–Fock orbitals and G0W0 levels, in PySCF (8 atoms): 20 s on 4 vCPUs (Intel Xeon)."]}